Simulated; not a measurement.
{"formula": "PbZn2(BO3)2", "space_group": "Pccn", "property": "effective masses", "method": {"name": "r²SCAN without spin–orbit coupling or phonons, as the bare bands' conductivity masses, averaged over each edge's carriers at 300 K", "program": "The DFT code and BoltzTraP2 26.3.1", "known_error": "Without spin–orbit coupling, masses in compounds of Tl, Pb, Bi, Po or At can be far off, and in our tests on two lead chalcogenides were about four times the measured ones or more."}, "notes": ["A carrier's mass is the harmonic mean over directions.", "The distance to the next band is the least at one k-point, among the states within 0.1 eV of the edge.", "Spin–orbit coupling on its heavy atoms can change the masses markedly.", "Coordinates of k are in the reciprocal axes of the conventional cell.", "The remaining notes are on the crystal's structure and ground state.", "The gap in r²SCAN is typically 20 to 30% too narrow, by our tests.", "With spin–orbit coupling a gap in r²SCAN is usually too narrow, so it needn't be nearer the real one than the gap without."], "caution": "The crystal's structure or ground state is in some doubt; see the notes after the results.", "structure": {"cell": {"a": 4.967, "b": 11.18, "c": 10.616}, "sites": [["Pb", "4c", 0.25, 0.25, 0.0646], ["Zn", "8e", 0.1817, 0.0002, 0.3496], ["B", "8e", 0.1952, 0.603, 0.5841], ["O", "8e", 0.0781, 0.1262, 0.9125], ["O", "8e", 0.1557, 0.6236, 0.9776], ["O", "8e", 0.1813, 0.5541, 0.1882]], "relaxed_in": "r²SCAN", "starting_structure": "a measured one from the Crystallography Open Database"}, "values": {"electron_mass_mₑ": 0.74, "electron_masses_by_direction_mₑ": {"along a": 0.64, "along c": 0.65, "along b": 1.1}, "electron_density_of_states_mass_mₑ": 0.75, "effective_density_of_conduction_states_at_300_K_per_cm3": 1.6e+19, "conduction_bottom_at": "Γ", "distance_to_the_next_conduction_band_eV": 0.46, "hole_mass_mₑ": 2.4, "hole_masses_by_direction_mₑ": {"along c": 1.2, "along b": 4.7, "along a": 5.2}, "hole_density_of_states_mass_mₑ": 4.2, "effective_density_of_valence_states_at_300_K_per_cm3": 2.2e+20, "valence_top_at": "near k = (0.2, 0, 0)", "distance_to_the_next_valence_band_eV": 0.0}, "ground_state": {"method": "r²SCAN", "program": "dft", "energy_above_hull_meV_per_atom": 4, "magnetic_order": "none"}, "notes_on_the_results": {"notes": ["The remaining notes are on the crystal's structure and ground state.", "The ground state's band edges weren't searched for again with spin–orbit coupling, so its gap with that may be too wide."]}, "run_times": {"this_property": ["r²SCAN single point with band energies, 6 runs (44 atoms, 16 k-points): from 15 s (bands at 24 k-points) to 64 s (bands at 320 k-points) on 16 vCPUs (AMD EPYC), summing to 4.0 min.", "r²SCAN single point with band energies (44 atoms, 16 k-points, bands at 1 k-point): 19 s on 4 vCPUs (AMD EPYC).", "BoltzTraP2, band interpolation and Boltzmann transport (44 atoms, 8 bands, 423 irreducible k-points): 9 s on 4 vCPUs (AMD EPYC).", "Together these used 67 vCPU-minutes."]}}